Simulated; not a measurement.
{"formula": "CrRhAs", "space_group": "P-62m", "property": "electric field gradients and quadrupole couplings", "method": {"name": "r²SCAN", "program": "dft", "known_error": "In our tests on 74 crystals, none a known magnet or with a U, 83 quadrupole couplings lay typically 10% from the measured ones, but small ones can be far off, and in four salts with nearly degenerate d orbitals Fe's Mössbauer splittings were mostly 1.6 to 3 times too large."}, "notes": ["The gradients are for atoms at rest. Vzz is the tensor's principal value of largest size. A coupling is the size of eQVzz/h, for the isotope's tabulated quadrupole moment Q (Stone, IAEA, INDC(NDS)-0833, 2021). A site's number counts its element's sites in the structure's order.", "The remaining notes are on the crystal's structure and ground state.", "r²SCAN can give a metal moments that are too large, or that the real one lacks, and can choose the wrong order.", "r²SCAN's large moments on Cr made several metals' volumes over 5% too large in our tests."], "caution": "Some of these results are doubtful; see the notes after them.", "structure": {"cell": {"a": 6.438, "c": 3.747}, "sites": [["Cr", "3f", 0.4086, 0, 0], ["Rh", "3g", 0.7448, 0, 0.5], ["As", "1a", 0, 0, 0], ["As", "2d", "1/3", "2/3", 0.5]], "relaxed_in": "r²SCAN", "starting_structure": "a measured one from the Crystallography Open Database"}, "values": {"sites": {"Cr": {"Vzz_1e21_V_per_m2": -1.23, "asymmetry": 0.2, "isotope": "53Cr", "quadrupole_coupling_size_MHz": 4.46, "highest_NQR_line_MHz": 2.24}, "Rh": {"Vzz_1e21_V_per_m2": 2.93, "asymmetry": 0.36}, "As1": {"Vzz_1e21_V_per_m2": -4.03, "asymmetry": 0.24, "Vzz_axis": "along c", "isotope": "75As", "quadrupole_coupling_size_MHz": 30.3, "highest_NQR_line_MHz": 15.3}, "As2": {"Vzz_1e21_V_per_m2": -2.24, "asymmetry": 0.63, "Vzz_axis": "along c", "isotope": "75As", "quadrupole_coupling_size_MHz": 16.8, "highest_NQR_line_MHz": 8.95}}}, "ground_state": {"method": "r²SCAN", "program": "dft", "energy_above_hull_meV_per_atom": 0, "magnetic_order": "antiferromagnetic"}, "notes_on_the_results": {"notes": ["By Löwdin's projections, As1's p orbital along the axis of Vzz holds 1.21 electrons, and the two across it 1.22 each on average; As2's p orbital along the axis of Vzz holds 1.32 electrons, and the two across it 1.25 each on average. These counts move charge from anions to cations, so they compare only between sites with like neighbours, and to about 0.03 electron. In our tests an imbalance of under 0.2 electron followed the gradient poorly.", "At Cr and Rh, a coarser mesh of k-points may change the gradient by up to a quarter, or by 0.04 × 10²¹ V/m² where it is small.", "The gradients are those of the magnetic state, whose order, uneven filling of the orbitals or slight distortion can give a site a gradient or an asymmetry that the structure's symmetry forbids. Where it makes a site's atoms differ, the largest is given. Vzz runs from −2.24 to +1.94 at As2, from −1.23 to +1.15 at Cr and from +1.55 to +2.93 at Rh. An NQR line leaves out the hyperfine field of that order, which would split it.", "The remaining notes are on the crystal's structure and ground state.", "Learned potentials relaxed some other structures of this formula and put them higher, and DFT didn't calculate them, so one may still be lower.", "A non-collinear magnetic order, of which none was calculated, is likely to be lower.", "In its magnetic order, a distortion strains the crystal by up to 0.3% and shifts atoms by up to 0.04 Å, which is averaged out in the structure that is given."]}, "run_times": {"this_property": ["r²SCAN single point with electric field gradients, 2 runs (18 atoms, spin-polarised): 43 s (336 k-points) and 90 s (672 k-points) on 16 vCPUs (AMD EPYC).", "r²SCAN single point (18 atoms, 336 k-points, spin-polarised): 60 s on 16 vCPUs (AMD EPYC).", "Together these used 51 vCPU-minutes."]}}